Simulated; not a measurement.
{"formula": "SiC", "space_group": "F-43m", "property": "a dopant's or impurity's charge states, levels and formation energy", "of": {"defect": "O on C's site"}, "series": ["Guests on C's site in SiC (F-43m)", "O on C's site in different crystals"], "results": {"r²SCAN": {"method": {"name": "r²SCAN supercell at one k-point, searched from several starting structures in PBEsol, corrected for its size, and set against HSE06's band edges, with the energies of the states that are stable or nearly so from a larger supercell of 144 atoms", "program": "VASP 6.6.1 for the supercells and the alignment of the band edges, and our DFT code for the host's permittivities, gap in HSE06 and competing phases, with our own scripts for the search, the relaxations and the size correction", "known_error": "As it's run here, against 16 measured levels of s and p elements on a site (12 in Si or Ge), this method was 0.09 eV off on average, or 7% of the gap (34% at worst), where guessing mid-gap is 31% off. That passed our mark. It gave no value for 2 more. The tests of the method as it's run here weren't blind: the calculation, and our rules for which values count, were refined after results on those cases had been seen, though nothing was fitted to them. Formation energies were checked only for 8 interstitial 3d metals in Si, and were 0.43 eV (16%) from measured ones on average, and mostly too low.", "formation_energies": "They are VASP's, all raised by 0.01 eV, which is our DFT code's difference from it on single points at a charge of +2, each with its own elements. That is because VASP's PAW files here are lighter."}, "values": {"host_band_gap_in_HSE06_eV": 2.23, "stable_charges": [2, 1, 0], "further_charges_may_be_stable": true, "transition_levels": [{"charges": "+2/+1", "above_valence_band_eV": 1.93, "below_conduction_band_eV": 0.3}, {"charges": "+1/0", "above_valence_band_eV": null, "below_conduction_band_eV": null}], "formation_energy_with_fermi_level_at_valence_band_top_eV": {"+2": -0.63, "+1": 1.29, "0": null}, "formation_energy_with_fermi_level_in_mid_gap_eV": 1.59, "growth_for_these_energies": {"favours_the_defect": "most", "chemical_potentials_from_elements_at_0_K_eV": {"O": -4.53, "C": -0.59}, "in_equilibrium_with": ["elemental Si", "solid SiO₂ from the Materials Project"]}, "unpaired_electrons": {"+2": 0, "+1": 1}}, "bader_charges": {"method": "Bader's partition of r²SCAN's density in our DFT code, on VASP's structures and spins, in units of e. They are usually much smaller than formal charges.", "by_the_cell's_charge": {"+2": {"guest": -1.69, "atom_that_it_replaces": -2.89, "nearest_neighbours": [{"element": "Si", "count": 4, "mean_charge": 2.9, "in_the_perfect_crystal": 2.89}]}, "+1": {"guest": -1.7, "atom_that_it_replaces": -2.89, "nearest_neighbours": [{"element": "Si", "count": 4, "mean_charge": 2.86, "in_the_perfect_crystal": 2.89}]}}}, "second_code": {"method": "Our DFT code repeated the stable states in r²SCAN as single points on VASP's structures and spins, with its own PAW files and its own energies of the elements. It then searched each for a lower electronic state, with the spin free and the atoms held. The structures, the band edges, any change in a larger supercell and any hydrogen-like estimate are taken from the first calculation, so those aren't checked.", "levels_above_valence_band": {"(+2/+1)": {"VASP_eV": 1.93, "dft_eV": 1.95, "difference_as_percent_of_the_gap": 0.9}}, "formation_energy_from_the_elements_in_mid_gap": {"VASP_eV": -2.36, "dft_eV": -2.35, "difference_as_percent": 0.5}, "search_by_charge": {"+2": "It found no state more than 0.05 eV lower.", "+1": "It found no state more than 0.05 eV lower."}}}, "HSE06": {"method": {"name": "HSE06 supercell at one k-point, with the atoms relaxed from where r²SCAN left them after a search in PBEsol, and corrected for its size, with r²SCAN's changes of energy in a larger supercell of 144 atoms", "program": "Our DFT code, after the semilocal runs in VASP 6.6.1, with our own scripts for the search, the relaxations and the size correction", "known_error": "As it's run here, against 18 measured levels of s and p elements on a site (13 in Si or Ge), this method was 0.08 eV off on average, or 9% of the gap (36% at worst), and mostly too high, where guessing mid-gap is 32% off. That passed our mark. The tests of the method as it's run here weren't blind: the calculation, and our rules for which values count, were refined after results on those cases had been seen, though nothing was fitted to them."}, "values": {"host_band_gap_eV": 2.23, "stable_charges": [2, 1, 0], "further_charges_may_be_stable": true, "transition_levels": [{"charges": "+2/+1", "above_valence_band_eV": 1.84, "below_conduction_band_eV": 0.38, "doubt": "One of its states may have a widely spread carrier, so it is less sure"}, {"charges": "+1/0", "above_valence_band_eV": 2.18, "below_conduction_band_eV": 0.05, "doubt": "One of its states may have a widely spread carrier, so it is less sure"}]}}, "DD-RSH-CAM": {"method": {"name": "DD-RSH-CAM supercell at one k-point, with the atoms relaxed from where r²SCAN left them after a search in PBEsol, and corrected for its size, with r²SCAN's changes of energy in a larger supercell of 144 atoms", "program": "Our DFT code, after the semilocal runs in VASP 6.6.1, with our own scripts for the search, the relaxations and the size correction", "known_error": "As it's run here, against 16 measured levels of s and p elements on a site (13 in Si or Ge), this method was 0.10 eV off on average, or 10% of the gap (42% at worst), and mostly too high, where guessing mid-gap is 31% off. That passed our mark. It gave no value for 2 more. The tests of the method as it's run here weren't blind: the calculation, and our rules for which values count, were refined after results on those cases had been seen, though nothing was fitted to them."}, "values": {"stable_charges": null, "transition_levels": null}}}, "agreement": "The functionals r²SCAN and HSE06 agree that this defect can turn positive (a donor level), and that it is stable at a charge of +2, +1 and 0. A level counts here however deep it is, and needn't dope the crystal. Further charges may be stable in each. The defect has no settled list of charges in DD-RSH-CAM. The one level that can be compared is (+2/+1): r²SCAN and HSE06 put it 87% and 83% of the way up their gaps, and differ by 4% of the gap. Levels that aren't settled in r²SCAN and DD-RSH-CAM are left out of this comparison, and may differ more. These results aren't independent: the hybrids start from r²SCAN's structures and spins, or from each other's, and try no other charge, and r²SCAN takes HSE06's band edges.", "formation_energy_from_the_elements_in_mid_gap": {"about": "The guest comes from its element at 0 K, and any atom that it replaces returns to its own, so no compound limits their chemical potentials. The Fermi level is in the middle of HSE06's gap, and each method has its own lowest charge there. The elements have r²SCAN's structures and magnetic orders in each method, but for weak moments and moves worth under 0.05 eV, and any change that r²SCAN found in a larger supercell is added in each. Unless it's noted otherwise, the r²SCAN and rev-vdW-DF2 values are VASP's, shifted by our DFT code's difference from it on single points in r²SCAN. The HSE06 value comes from the same code and supercells as its levels, with no dispersion forces. The rev-vdW-DF2 value comes from single points in VASP on r²SCAN's structures and spins, at each charge within 0.5 eV of the lowest in r²SCAN. HSE06's and rev-vdW-DF2's formation energies haven't been checked against measurements.", "r²SCAN": {"program": "VASP, shifted towards our DFT code", "charge": 2, "energy_eV": -2.35}, "HSE06": {"program": "our DFT code", "charge": 2, "energy_eV": -2.05, "by_charge_with_fermi_level_at_valence_band_top_eV": {"+2": -4.28, "+1": -2.43, "0": -0.25}}, "rev-vdW-DF2": {"program": "VASP, shifted towards our DFT code", "charge": 2, "energy_eV": -2.4}, "agreement": {"on_the_sign": "they agree", "spread_eV": 0.35, "spread_as_percent_of_the_mean_size": 15}}, "explaining_quantities": {"about": "These are for the first supercell, and the charges that came out stable, except those whose energy is only an estimate. Each functional relaxes from the last one's structure, and stops once it's predicted to gain under 8 meV more (16 in r²SCAN, after its first step), so distances may be a few hundredths of an Å off its own minimum, or still the last one's. One k-point can split bonds that should be equal, by as much as 6% for a soft centre in a narrow gap, and so a splitting of that size doesn't show a real distortion. A guest's move off its site may be false too. Orbitals are Kohn–Sham ones at the supercell's one k-point, which misses the band edges, and count from that functional's own valence-band top with no correction for the cell's charge, so they aren't transition levels. The nearest atoms needn't all be bonded.", "host_band_edges_on_r²SCAN's_structure_with_the_mean_potentials_aligned": {"r²SCAN": {"valence_band_top_eV": 0.0, "conduction_band_bottom_eV": 1.72}, "HSE06": {"valence_band_top_eV": -0.49, "conduction_band_bottom_eV": 1.74}}, "host_static_permittivity_in_r²SCAN_principal_values": [9.9, 9.9, 9.9], "r²SCAN": {"moments_and_shares": "within VASP's atomic spheres", "nearest_atoms_of_the_replaced_atom_Å": {"Si": [1.89, 1.89, 1.89, 1.89]}, "by_charge": {"+2": {"no_atom_moved_in_this_functional": true, "nearest_atoms_Å": {"Si": [1.98, 1.98, 2.0, 2.05]}, "guest_off_its_site_Å": 0.03, "largest_move_of_a_host_atom_Å": 0.13, "the_cell's_moment_μB": 0, "highest_filled_orbital": {"eV": -0.29, "percent_on_the_guest": 1}, "lowest_empty_orbital": {"eV": 1.96, "percent_on_the_guest": 8}}, "+1": {"no_atom_moved_in_this_functional": true, "nearest_atoms_Å": {"Si": [1.99, 2.0, 2.01, 2.04]}, "guest_off_its_site_Å": 0.02, "largest_move_of_a_host_atom_Å": 0.14, "the_cell's_moment_μB": 1, "moment_on_the_guest_μB": 0.02, "highest_filled_orbital": {"eV": 1.86, "percent_on_the_guest": 7}, "lowest_empty_orbital": {"eV": 2.06, "percent_on_the_guest": 7}}}}, "HSE06": {"moments_and_shares": "Hirshfeld's and Voronoi's, in our DFT code", "nearest_atoms_of_the_replaced_atom_Å": {"Si": [1.89, 1.89, 1.89, 1.89]}, "by_charge": {"+2": {"no_atom_moved_in_this_functional": true, "nearest_atoms_Å": {"Si": [1.98, 1.98, 2.0, 2.05]}, "guest_off_its_site_Å": 0.03, "largest_move_of_a_host_atom_Å": 0.13, "the_cell's_moment_μB": 0, "highest_filled_orbital": {"eV": -0.3, "percent_on_the_guest": 0}, "lowest_empty_orbital": {"eV": 2.52, "percent_on_the_guest": 4}}, "+1": {"no_atom_moved_in_this_functional": true, "nearest_atoms_Å": {"Si": [1.99, 2.0, 2.01, 2.04]}, "guest_off_its_site_Å": 0.02, "largest_move_of_a_host_atom_Å": 0.14, "the_cell's_moment_μB": 1, "moment_on_the_guest_μB": 0.03, "highest_filled_orbital": {"eV": 2.13, "percent_on_the_guest": 4}, "lowest_empty_orbital": {"eV": 2.62, "percent_on_the_guest": 4}}, "0": {"nearest_atoms_Å": {"Si": [1.98, 1.99, 2.02, 2.09]}, "guest_off_its_site_Å": 0.04, "largest_move_of_a_host_atom_Å": 0.16, "the_cell's_moment_μB": 0, "highest_filled_orbital": {"eV": 2.21, "percent_on_the_guest": 4}, "lowest_empty_orbital": {"eV": 3.08, "percent_on_the_guest": 1}}}}, "DD-RSH-CAM": {"moments_and_shares": "Hirshfeld's and Voronoi's, in our DFT code", "nearest_atoms_of_the_replaced_atom_Å": {"Si": [1.89, 1.89, 1.89, 1.89]}, "by_charge": {"+2": {"is_settled": false, "nearest_atoms_Å": {"Si": [1.97, 1.97, 1.99, 2.03]}, "guest_off_its_site_Å": 0.02, "largest_move_of_a_host_atom_Å": 0.12, "the_cell's_moment_μB": 0, "highest_filled_orbital": {"eV": -0.31, "percent_on_the_guest": 0}, "lowest_empty_orbital": {"eV": 2.77, "percent_on_the_guest": 4}}, "+1": {"is_settled": false, "nearest_atoms_Å": {"Si": [1.98, 1.99, 2.0, 2.02]}, "guest_off_its_site_Å": 0.01, "largest_move_of_a_host_atom_Å": 0.12, "the_cell's_moment_μB": 1, "moment_on_the_guest_μB": 0.03, "highest_filled_orbital": {"eV": 2.06, "percent_on_the_guest": 4}, "lowest_empty_orbital": {"eV": 2.85, "percent_on_the_guest": 4}}, "0": {"is_settled": false, "nearest_atoms_Å": {"Si": [1.97, 1.98, 2.01, 2.08]}, "guest_off_its_site_Å": 0.04, "largest_move_of_a_host_atom_Å": 0.15, "the_cell's_moment_μB": 0, "highest_filled_orbital": {"eV": 2.14, "percent_on_the_guest": 4}, "lowest_empty_orbital": {"eV": 3.31, "percent_on_the_guest": 1}}}}}, "structure": {"host": {"relaxed_in": "r²SCAN", "relaxed_by": "our DFT code", "cell": {"a": 4.357}, "sites": [["Si", "4a", 0, 0, 0], ["C", "4c", 0.25, 0.25, 0.25]], "starting_structure": "a measured one from the Crystallography Open Database"}, "defect_in_r²SCAN": {"supercell_vectors_Å": [[0.0, -4.357, 8.713], [8.713, 0.0, 4.357], [-4.357, 8.713, 0.0]], "the_16_nearest_atoms_from_the_guest_by_charge_Å": {"+2": [["Si", 1.13, -1.14, 1.16], ["Si", 1.13, 1.16, -1.14], ["Si", -1.17, -1.14, -1.15], ["Si", -1.19, 1.18, 1.18], ["C", 2.15, -2.15, 0.0], ["C", 2.15, 0.0, -2.16], ["C", -0.01, -2.15, -2.16], ["C", 2.14, 0.02, 2.17], ["C", -0.03, -2.15, 2.17], ["C", 2.14, 2.18, 0.02], ["C", -0.03, 2.18, -2.15], ["C", -2.18, 0.02, -2.15], ["C", -2.18, -2.15, 0.02], ["C", -0.01, 2.18, 2.18], ["C", -2.19, 2.18, 0.0], ["C", -2.19, 0.0, 2.18]], "+1": [["Si", 1.14, 1.16, -1.15], ["Si", 1.14, -1.15, 1.17], ["Si", -1.17, -1.16, -1.16], ["Si", -1.18, 1.18, 1.18], ["C", 2.16, 0.0, -2.16], ["C", 2.16, -2.16, 0.0], ["C", 2.16, 0.02, 2.17], ["C", 2.16, 2.17, 0.01], ["C", 0.0, -2.17, -2.17], ["C", -0.02, 2.18, -2.16], ["C", -0.02, -2.16, 2.18], ["C", -2.18, 0.01, -2.16], ["C", -2.18, -2.16, 0.02], ["C", 0.0, 2.18, 2.18], ["C", -2.18, 0.0, 2.18], ["C", -2.18, 2.17, 0.0]]}}}, "notes": {"on all the methods": ["Charges from +2 to 0 were calculated, in a supercell of 72 atoms whose images lie 9.7 Å apart. There, at one mean-value k-point, away from Γ, VASP relaxed 21 defect structures with PBEsol, and then, with r²SCAN, the best at each charge that the defect held. A relaxation stops, often at its first step in the second functional, once it is predicted to gain under 4 meV more in the first or 8 meV in the second (16 after its first step), and that gain is counted. One that runs out of steps may have up to 50 meV left. The size correction (after Kumagai and Oba) uses a static permittivity of 9.9. Of the structures in PBEsol, 12 began from random distortions, at charges of +2, +1 and 0. Where PBEsol left other forms near the best there, the lowest few were relaxed in r²SCAN too. That stage found no clearly lower state that is counted.", "Every value leaves out spin–orbit coupling, which in r²SCAN hardly changes the host's gap.", "The host was relaxed with its symmetry kept. On a coarser k-mesh that both codes took, VASP's gap with the supercell's PAW files differs from our DFT code's in HSE06 by +0.004 eV (+0.2%), and in DD-RSH-CAM by +0.025 eV (+1.0%).", "DD-RSH-CAM's share of exact exchange comes from the electronic permittivity in r²SCAN, and wasn't made self-consistent. Fitted to the screening in the random-phase approximation on r²SCAN's bands, its inverse range is 1.45 Å⁻¹.", "The search can still miss a lower structure. In 91 settled defects of a random sample, twelve further random starting structures at each charge that they held lowered the least energy at some Fermi level by over 0.1 eV in 11, in r²SCAN's first supercell. The median of those falls was 0.4 eV (17% of the gap), and the largest 1.9 eV. Counting unstable charges too, 27 of 424 states fell by over 0.1 eV. This record's values include no such further random structures.", "To scale any error here, 0.1 eV is 4.5% of this crystal's gap in HSE06. The tests and other runs of ours that the methods' notes cite mostly used earlier builds of the programs."], "on r²SCAN": ["Aligned by the mean electrostatic potential, HSE06's valence-band top lies 0.49 eV below r²SCAN's, and its conduction-band bottom 0.01 eV above r²SCAN's, whose gap is 1.72 eV with the supercell's settings. Unless it is said below, a deep level stays put while those edges move, so its depth changes by that edge's shift.", "With r²SCAN, VASP also relaxed the states that are stable or nearly so in a larger supercell, of 144 atoms whose images lie 12.7 Å apart, and corrected them likewise. That changed their energies by −0.02 eV at +2, 0.00 eV at +1 and −0.07 eV at 0. The results include those changes, while the structures and the relaxation that follows a capture are the first cell's. Any other charge takes the change of the nearest one that was repeated. Counting from the valence-band top, the first cell alone gave (+2/+1) at 1.91 eV; (+1/0) not settled.", "The level (+1/0) isn't given: a further electron may well be held like the one before it, but this method can't show how deeply. It isn't known whether the defect can turn negative. At a charge of +1 the electron has a wide orbital made of the band's own states, so that electron's energy is counted from the conduction-band bottom, and moves with it from r²SCAN to HSE06.", "At a charge of +2, it has 4 Si at 1.98 to 2.05 Å, where C had 4 Si at 1.89 Å. At a charge of +1, with one unpaired electron and 43% of the atoms' spin on four Si and one O, it has 4 Si at 1.99 to 2.04 Å, where C had 4 Si at 1.89 Å.", "The following capture's numbers are only for information, and aren't settled, since a carrier has a wide orbital, which so small a cell confines. At a charge of +1 the defect can capture a hole from the valence-band top, which frees 1.93 eV. The atoms then move, by 0.2 amu^½ Å in mass-weighted distance, and give 0.12 eV to phonons, so the emission peaks at 1.81 eV. Of that relaxation, 0.09 eV is the correction for the cell's size, mostly for the ions' polarisation beyond it. The motion and its forces are only those within the cell. They relax too little within the cell for the phonons' energy to be told from noise, but by a classical estimate the band is 0.18 eV wide at half its height at 300 K. As it came, that energy is 91 meV, for a Huang–Rhys factor of 1.3, which is only for information. The two states' parabolas cross 7.0 eV up, which is the classical barrier to capture without light. Any error in HSE06's gap passes into these energies.", "These further numbers aren't settled. By r²SCAN's own states, at +2, +1 and 0, (+1/0) lies 0.03 eV inside the conduction band. A carrier in a wide orbital is counted from its band edge there, and moves with it from r²SCAN to HSE06. The energy of so spread an electron depends on the cell. At its one k-point, the perfect crystal's lowest empty level lies 0.70 eV above the conduction-band bottom.", "These numbers aren't settled, and are only for information. With the Fermi level at the valence-band top, the formation energy came out at 3.48 eV or less at a charge of 0. A bound isn't a run's energy, but that of the next charge with a weakly bound carrier added.", "O₂ is taken as no richer than at 1000 K and 1 bar, and all else is at 0 K. With the Fermi level less than 0.32 eV above the valence-band top its energy is below zero, so it would form until it had pushed the Fermi level back.", "The chemical potentials rest on energies at 0 K in r²SCAN, by our DFT code, of the elements, the host and any competing phases, each relaxed within its symmetry and searched for lower magnetic states in small cells. Those phases were picked from lists of known and predicted crystals by earlier calculations and learned potentials' estimates, so one may have been missed. Unmeasured cells that seem to be only the host with a little of the guest weren't counted.", "Only the nearest neighbours are listed, so longer bonds may be left out."], "on HSE06": ["Our DFT code then relaxed the perfect cell and three of the defect's structures in HSE06, on the same lattice. The perfect cell's atoms hardly moved. The valence-band top is the perfect cell's highest level, moved by HSE06's step from its k-point to the true top, and the gap of 2.2 eV is HSE06's by our DFT code.", "A carrier is widely spread in the hybrid. Such an electron's level is less sure.", "At each structure's end our DFT code searched for a lower electronic state, with the net spin free. The atoms were held in that search, so it can miss a state that is lower only once they have moved. For the states that count it found none more than 0.03 eV lower.", "With r²SCAN, VASP also relaxed the states that are stable or nearly so in a larger supercell, of 144 atoms whose images lie 12.7 Å apart, and corrected them likewise. That changed their energies by −0.02 eV at +2, 0.00 eV at +1 and −0.07 eV at 0. HSE06 wasn't run in that cell, and its energies at those charges are given the same changes. Any other charge takes the change of the nearest one that was repeated.", "As the Fermi level rises through the gap, the defect's charge goes from +2 to +1, then 0. (+2/+1) lies 1.84 eV above the valence-band top and 0.38 eV below the conduction-band bottom. (+1/0) lies 2.18 eV above the valence-band top and 0.05 eV below the conduction-band bottom. No negative state was found to be stable in the gap.", "Counting from the valence-band top, the study from r²SCAN's energies, in the same gap, has (+2/+1) at 1.93 eV; (+1/0) not settled.", "At a charge of +2, it has 4 Si at 1.98 to 2.05 Å, where C had 4 Si at 1.89 Å. At a charge of +1, with one unpaired electron, it has 4 Si at 1.99 to 2.04 Å, where C had 4 Si at 1.89 Å. At a charge of 0, it has 4 Si at 1.98 to 2.09 Å, where C had 4 Si at 1.89 Å.", "The defect's own relaxation in HSE06 gained 0.00 eV at +2, 0.00 eV at +1 and 0.00 eV at 0. At a charge of +1 and 0 a carrier has a wide orbital, which in so small a cell gains up to 0.18 eV too much by exchange with itself, so it may be bound that much less.", "The following capture's numbers are only for information, and aren't settled, since a carrier has a wide orbital, which so small a cell confines. At a charge of +1 the defect can capture a hole from the valence-band top, which frees 1.84 eV. The atoms then move, by 0.2 amu^½ Å in mass-weighted distance, and give 0.12 eV to phonons, so the emission peaks at 1.72 eV. Of that relaxation, 0.09 eV is the correction for the cell's size, mostly for the ions' polarisation beyond it. The motion and its forces are only those within the cell. They relax too little within the cell for the phonons' energy to be told from noise, but by a classical estimate the band is 0.19 eV wide at half its height at 300 K. As it came, that energy is 88 meV, for a Huang–Rhys factor of 1.4, which is only for information. The two states' parabolas cross 6.2 eV up, which is the classical barrier to capture without light. Any error in HSE06's gap passes into these energies.", "No run was made at a negative charge, since the search stops where PBEsol shows no level of the defect's own for more electrons, so such a state isn't ruled out.", "Only the nearest neighbours are listed, so longer bonds may be left out."], "on DD-RSH-CAM": ["Our DFT code then relaxed the perfect cell and three of the defect's structures in DD-RSH-CAM, on the same lattice. The perfect cell's atoms hardly moved. The valence-band top is the perfect cell's highest level, moved by DD-RSH-CAM's step from its k-point to the true top, and the gap of 2.4 eV is DD-RSH-CAM's by our DFT code. DD-RSH-CAM's share of exact exchange falls from 100% at short range to 15% at long range, which is the inverse of the crystal's electronic permittivity, and is half way between at 0.3 Å.", "At each structure's end our DFT code searched for a lower electronic state, with the net spin free. The atoms were held in that search, so it can miss a state that is lower only once they have moved. For the states that count it found none more than 0.03 eV lower.", "With r²SCAN, VASP also relaxed the states that are stable or nearly so in a larger supercell, of 144 atoms whose images lie 12.7 Å apart, and corrected them likewise. That changed their energies by −0.02 eV at +2, 0.00 eV at +1 and −0.07 eV at 0. DD-RSH-CAM wasn't run in that cell, and its energies at those charges are given the same changes. Any other charge takes the change of the nearest one that was repeated.", "Its levels in DD-RSH-CAM aren't settled, since at a charge of +1 and 0 a carrier has a wide orbital, which in so small a cell gains up to 0.3 eV too much by exchange with itself.", "Counting from the valence-band top, the study from r²SCAN's energies, in HSE06's gap of 2.2 eV, has (+2/+1) at 1.93 eV; (+1/0) not settled. That puts (+2/+1) 0.30 eV below HSE06's conduction-band bottom.", "These further numbers aren't settled. By DD-RSH-CAM's own states, at +2, +1 and 0, (+2/+1) lies 0.52 eV below the conduction-band bottom, and (+1/0) lies 0.18 eV below the conduction-band bottom. The energy of so spread an electron depends on the cell. At its one k-point, the perfect crystal's lowest empty level lies 0.74 eV above the conduction-band bottom, and the electron gains up to 0.31 eV by exchange with itself."]}, "run_times": ["HSE06 single point, with a search for lower states, in our DFT code (72 atoms): 109 s on 8 vCPUs (AMD EPYC).", "HSE06 relaxation, with a search for lower states, in our DFT code (72 atoms): 56 s on 8 vCPUs (AMD EPYC).", "HSE06 band edges of the host in our DFT code (2 atoms): 8 s on 16 vCPUs (AMD EPYC).", "HSE06 relaxation, with a search for lower states, in our DFT code, 3 runs (72 atoms): 16 to 20 s each on one H200.", "DD-RSH-CAM single point, with a search for lower states, in our DFT code (72 atoms): 137 s on 8 vCPUs (AMD EPYC).", "DD-RSH-CAM relaxation, with a search for lower states, in our DFT code (72 atoms): 61 s on 8 vCPUs (AMD EPYC).", "DD-RSH-CAM band edges of the host in our DFT code (2 atoms): 14 s on 16 vCPUs (AMD EPYC).", "DD-RSH-CAM relaxation, with a search for lower states, in our DFT code, 3 runs (72 atoms): 24 to 29 s each on one H200.", "HSE06 single point, with a search for lower states, in our DFT code (72 atoms): 11 s on one H200.", "HSE06 single point of a reference in our DFT code, 2 runs (2 to 4 atoms): 10 to 24 s each on 8 vCPUs (AMD EPYC).", "r²SCAN single point, with a search for lower states, in our DFT code, 3 runs (72 atoms): 24 to 37 s each on 8 vCPUs (AMD EPYC).", "r²SCAN single point of a reference in our DFT code, 2 runs (2 to 4 atoms): 4 to 9 s each on 8 vCPUs (AMD EPYC)."]}